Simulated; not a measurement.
{"formula": "ZnC6H2O4N2·2H2O", "space_group": "P-1", "property": "point defect", "of": {"defect": "N vacancy"}, "method": {"name": "HSE06 supercell at one k-point, with the atoms held where r²SCAN+rVV10 left them after a search in PBEsol, and corrected for its size", "program": "VASP 6.6.1, with our DFT code for the band gap and the permittivities, and pydefect 0.10.1 for the correction", "known_error": "Seven anion vacancies' levels were 0.5 eV from measured ones on average."}, "notes": ["Charges from +3 to −1 were calculated, in a supercell of 84 atoms whose images lie 9.5 Å apart. There, at one mean-value k-point, away from Γ, VASP relaxed 15 defect structures with PBEsol, and then, with r²SCAN+rVV10, the best at each charge that the defect held. A relaxation stops, often at its first step in the second functional, once it is predicted to gain under 4 meV more in the first or 8 meV in the second, and that gain is counted. One that runs out of steps may have up to 50 meV left. The size correction (after Kumagai and Oba) uses a static permittivity of 3.8 to 5.8 by axis.", "Only the nearest neighbours are listed, so longer bonds may be left out.", "The remaining notes are on the crystal's structure and ground state.", "The gap in r²SCAN+rVV10 is typically 20 to 30% too narrow, by our tests."], "caution": "Some of these results are doubtful; see the notes after them.", "structure": {"cell": {"a": 4.973, "b": 6.392, "c": 7.007, "alpha": 100.38, "beta": 102.99, "gamma": 112.57}, "sites": [["Zn", "1a", 0, 0, 0], ["C", "2i", 0.0938, 0.8758, 0.3796], ["C", "2i", 0.1058, 0.8575, 0.576], ["C", "2i", 0.2151, 0.7454, 0.247], ["O", "2i", 0.1916, 0.7724, 0.0697], ["O", "2i", 0.3351, 0.6288, 0.3233], ["O", "2i", 0.4365, 0.287, 0.1323], ["N", "2i", 0.0132, 0.9832, 0.695], ["H", "2i", 0.1978, 0.7459, 0.6371], ["H", "2i", 0.4274, 0.436, 0.1912], ["H", "2i", 0.4182, 0.6934, 0.9452]], "relaxed_in": "r²SCAN+rVV10", "starting_structure": "a measured one from the Crystallography Open Database"}, "values": {"host_band_gap_eV": 3.6, "stable_charges": [0, -1], "transition_levels": [{"charges": "0/-1", "above_valence_band_eV": 2.35, "below_conduction_band_eV": 1.25}]}, "ground_state": {"method": "r²SCAN+rVV10", "program": "our DFT code", "energy_above_hull_meV_per_atom": 150, "magnetic_order": "none"}, "notes_on_the_results": {"notes": ["VASP then ran HSE06 on three of the defect's structures and on the perfect cell, with the atoms held. Those are the states that were stable in r²SCAN or might become so, and the hybrid hasn't tested any other charge. The valence-band top is the perfect cell's highest level, moved by r²SCAN's step from its k-point to the true top, and the gap of 3.6 eV is HSE06's by our DFT code.", "As the Fermi level rises through the gap, the defect's charge goes from 0 to −1. (0/−1) lies 2.35 eV above the valence-band top and 1.25 eV below the conduction-band bottom. No positive state was found to be stable in the gap (though the crossing (+1/0) lies only 0.20 eV inside the valence band).", "Counting from the valence-band top, the study from r²SCAN+rVV10's energies, in the same gap, has (0/−1) at 2.33 eV.", "At a charge of 0, with one unpaired electron and 61% of the atoms' spin on two C, one H atom nearby moves 1.2 Å towards the site, and then has 1 C at 1.08 Å, and two C have formed a bond of 1.38 Å. At a charge of −1, one H atom nearby moves 1.1 Å towards the site, and then has 1 C at 1.09 Å, and two C have formed a bond of 1.43 Å.", "At a charge of +1, HSE06 leaves a force of 1.2 eV/Å, net of any in the perfect cell, on an atom of a localised state that misses being stable by 0.20 eV, so that state might gain up to some tenths of an eV by relaxing.", "HSE06 often makes so wide a gap too narrow, by a few tenths of an eV or, in the widest, by over 2 eV, so levels may lie further from one edge or both than is given, and one just inside the true gap may be missed.", "The remaining notes are on the crystal's structure and ground state.", "Its volume ends 6% smaller than in the measured structure from which it began. The calculation leaves out thermal and zero-point expansion."]}, "run_times": {"this_property": ["Our DFT code, r²SCAN single point (21 atoms, 60 k-points): 9 s on 4 vCPUs (AMD EPYC).", "Our DFT code, r²SCAN single point (21 atoms, 240 k-points): 13 s on 16 vCPUs (AMD EPYC).", "Our DFT code, r²SCAN single point with band energies, 3 runs (21 atoms, 60 k-points): from 6 s (bands at 30 k-points) to 10 s (bands at 212 k-points) on 16 vCPUs (AMD EPYC), summing to 23 s.", "Our DFT code, HSE06 single point with band energies (21 atoms, 60 k-points, bands at 3 k-points): 54 s on 16 vCPUs (AMD EPYC).", "Our DFT code, r²SCAN single point with band energies (21 atoms, 108 k-points, bands at 4 k-points): 5 s on 16 vCPUs (AMD EPYC).", "Our DFT code, r²SCAN DFPT Γ-point phonons, permittivity and Born charges with their ground state (21 atoms, 96 k-points, further k-points of its own for the field's response): 80 s on 16 vCPUs (Intel Xeon).", "pydefect, finite-size charge corrections, 16 runs: 2 to 4 s each on 4 vCPUs (AMD EPYC), summing to 43 s.", "Its runs, timed or not, include those on the perfect crystal, and the semilocal search for the defect's structures."]}}